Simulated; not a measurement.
{"formula": "Cu2SnO3", "space_group": "Imm2", "property": "surface energy and work function", "of": {"face": "(1 3 2)", "terminations": ["SnO (out of SnO2), with CuO at 0.16 Å beneath it as cut", "O (out of SnO2), with Cu at 0.23 Å beneath it as cut"]}, "method": {"name": "r²SCAN on a slab", "program": "dft", "known_error": "In our r²SCAN tests, work functions were 0.2 eV too low on average and up to 0.7 (37 faces of 16 crystals), and five elements' mean surface energies within 21% of measurement; compounds' are untested."}, "notes": ["The surface stress is rough: in our test on one face of a metal, it went from 0.8 to 1.9 N/m with the mesh and the thickness.", "The cut shares one plane's atoms unevenly between the two sides, and a face that ends in a whole plane can have very different values.", "The cut breaks 10.2 Cu–O (1.96 to 2.03 Å), 8.2 Cu–Cu (2.82 Å) and 2.0 Sn–O (2.00 Å) bonds per nm², besides 4.1 Cu–O (2.55 Å) contacts, for the two new faces together.", "The slab's two sides differ, so its energy and stress are their means, and any pair of numbers is in the order of the terminations.", "The slab is bare and stoichiometric. A learned potential (PET-OMat) chose its cut and starting positions, from which r²SCAN relaxed it, with its middle held. A reconstruction may have been missed, and no other thickness was tried.", "The values leave out spin–orbit coupling.", "The remaining notes are on the crystal's structure and ground state.", "r²SCAN puts Cu's and Ag's filled d levels too high, so such a compound's gap is typically 0.8 to 1.5 eV too narrow, and can close."], "caution": "Some of these results are doubtful; see the notes after them.", "values": {"mean_surface_energy_J_per_m2": 0.33, "work_function_eV": [4.83, 5.73], "mean_tensile_surface_stress_averaged_over_directions_N_per_m": 0.7, "outer_atoms_move_out_from_slab_middle_A": [{"O": 0.08, "Sn": 0.36}, {"O": 0.01}]}, "structure": {"cell": {"a": 3.398, "b": 11.093, "c": 4.128}, "sites": [["Cu", "4d", 0, 0.2908, 0], ["Sn", "2a", 0, 0, 0.0141], ["O", "2b", 0, 0.5, 0.2587], ["O", "4d", 0, 0.1489, 0.2837]], "relaxed_in": "r²SCAN", "starting_structure": "a guess, made by putting other elements into a known structure and scaling its cell", "slab": {"atoms": 42, "thickness_A": 11.1, "surface_cell": {"a": 6.16, "b": 7.95, "gamma": 93.5}}}, "ground_state": {"method": "r²SCAN", "program": "dft", "energy_above_hull_meV_per_atom": 345, "magnetic_order": "none"}, "notes_on_the_results": {"notes": ["Relaxing forms new Cu–O bonds of 1.80 Å in place of severed ones.", "It moves O atoms by up to 1.9 Å, so the values are of a face that has rearranged, and may no longer end as it was cut.", "Relaxed in a learned potential, the crystal itself gains a little by distorting, which may have lowered this surface energy by up to 0.02 J/m².", "The atoms of so soft a crystal can stay where the learned potential left them, with forces under the limit, so the outer atoms' moves are unsure.", "Another cut of this face gives 0.36 J/m², as the mean of its two sides.", "The remaining notes are on the crystal's structure and ground state.", "The crystal's relaxation moved far from the starting structure.", "Another structure of this formula, one built by analogy in space group P6_322, lies 225 meV per atom below the crystal."]}, "run_times": {"this_property": ["The learned potential PET-OMat, first guess at the structure, which DFT may not use (6 atoms): 13 s on 4 vCPUs (AMD EPYC).", "The learned potential PET-OMat, screening and relaxations of candidate slabs, 4 runs (at most 112 atoms): from 63 s (1 face) to 11 min (14 faces) on 16 vCPUs (AMD EPYC), summing to 23 min.", "r²SCAN relaxation in a fixed cell, 5 runs (cell with vacuum): from 85 s (42 atoms, 36 k-points, 7 steps) to 2.2 min (36 atoms, 44 k-points, 7 steps) on 16 vCPUs (AMD EPYC), summing to 9.2 min.", "r²SCAN single point, 8 runs: from 28 s (6 atoms, 2,583 k-points) to 2.0 min (36 atoms, 80 k-points, cell with vacuum) on 16 vCPUs (AMD EPYC), summing to 9.4 min.", "Together these used 11 vCPU-hours.", "These runs were for 5 cuts of its faces together."]}}